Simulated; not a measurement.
{"formula": "Y6Rh5Ir", "space_group": "Cmmm", "property": "plasma frequency and Fermi velocity", "method": {"name": "r²SCAN", "program": "The DFT code and BoltzTraP2 26.3.1", "known_error": "In our tests on 28 metals, its plasma frequencies missed the measured ones by 13% in the median and were mostly too high, most of all in the magnets Fe and FeSn, at 1.7 and 2.6 times the measured."}, "notes": ["BoltzTraP2 interpolated the bands from 15802 irreducible k-points. The sums over the Fermi surface are at 300 K, without spin–orbit coupling. The plasma frequency is Drude's, unscreened. All electrons are taken to have one mean free path λ, which isn't calculated. Correlations that make electrons heavier are left out."], "caution": "Some of these results are doubtful; see the notes after them.", "structure": {"cell": {"a": 4.831, "b": 14.516, "c": 6.821}, "sites": [["Y", "4k", 0, 0, 0.2511], ["Y", "8n", 0, 0.3339, 0.2504], ["Rh", "2b", 0.5, 0, 0], ["Rh", "4i", 0, 0.1666, 0], ["Rh", "4j", 0, 0.168, 0.5], ["Ir", "2c", 0.5, 0, 0.5]], "relaxed_in": "r²SCAN", "starting_structure": "a calculated one from the Alexandria database"}, "values": {"plasma_frequency_eV": 3.92, "rms_fermi_velocity_1e5_m_per_s": 5.2, "resistivity_times_mean_free_path_1e-16_ohm_m2": 18.5, "lowest_plasma_frequency_eV": 3.69, "highest_plasma_frequency_eV": 4.07, "resistivity_times_mean_free_path_along_best_axis_1e-16_ohm_m2": 17.4, "resistivity_times_mean_free_path_along_worst_axis_1e-16_ohm_m2": 19.8}, "ground_state": {"method": "r²SCAN", "program": "dft", "energy_above_hull_meV_per_atom": 1, "magnetic_order": "none"}, "notes_on_the_results": {"notes": ["The plasma frequency is 4.07 eV along a, 3.98 along b and 3.69 along c, with a root mean square of 3.92. On their own k-mesh, these sums have 0.43 states per eV and atom at the Fermi level.", "The resistivity times λ is 17.4 × 10⁻¹⁶ Ω m² along a, 18.5 along b and 19.8 along c, with a harmonic mean of 18.5.", "These figures aren't quite converged: between the two densest k-meshes that were used, the lowest, the middle and the highest plasma frequency differ by 0.06, 0.18 and 0.18 eV, and their root mean square by 4%."]}, "run_times": {"this_property": ["r²SCAN single point with band energies, 38 runs (12 atoms, 192 k-points): from 12 s (bands at 70 k-points) to 48 s (bands at 987 k-points) on 16 vCPUs (AMD EPYC), summing to 21 min.", "BoltzTraP2, band interpolation and Boltzmann transport, 5 runs (12 atoms, 8 bands): from 10 s (70 irreducible k-points) to 56 s (2,620 irreducible k-points) on 4 vCPUs (AMD EPYC), summing to 1.8 min.", "BoltzTraP2, band interpolation and Boltzmann transport, 2 runs (12 atoms, 8 bands): 2.9 min (7,322 irreducible k-points) and 28 min (15,802 irreducible k-points) on 32 vCPUs.", "Together these used 22 vCPU-hours."]}}